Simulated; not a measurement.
{"film": "amorphous Ga–Zn oxide (Ga:Zn = 1:1)", "defect": "an oxygen vacancy", "method": "Plane-wave PAW DFT in VASP 6.6.1, with the potentials In_d, Ga_d_GW, Zn, O and H, at 450 eV, in a periodic amorphous cell of about 72 metal atoms, made self-consistent at the one k-point (¼, ¼, ¼). Each run begins with a rough one in PBEsol, which in a charged cell gives a BRMIX warning, as it starts from neutral atoms. Every run is a single point at a structure that r²SCAN relaxed in our DFT code, in a cell that a learned potential had quenched. A defect's structure is a minimum from a search about one site. It needn't be the lowest there, nor its charge the stable one. The cell has one defect for about 100 O, and a uniform background cancels any charge. Its O are matched to the perfect film's by the least movement, which also names any vacant site, and a distance from the defect is from the nearest of that site and its H. The O K edge is the absorption of X-rays by one O's 1s electron, in the dipole approximation, as the mean of three polarisations. The cell is made self-consistent, without spin, with a whole 1s electron or half of one taken from that O and from the cell, in the meta-GGA r²SCAN or LAK. With that density held, the empty levels are found at four special k-points. A line's energy is its level, plus the cost in total energy of the whole hole in the same functional, plus one constant for each method, which puts crystalline ZnO's highest peak at 537.6 eV, the median of seven published spectra, which span 1.1 eV. Lines are Gaussians, 1 eV wide at half height, and there are no vibrations or excitations of a second electron. Everything is for 528 to 548 eV. The edge is where the cross-section first reaches 0.25 Mb, the mean energy is weighted by it, and a peak is a maximum that stands out by 3% of the highest. An initial-state shift is the depth of r²SCAN's 1s level with no hole, less the mean in the perfect cell. For that, the levels of the half of the atoms that lie furthest from the defect are aligned with the perfect cell's. The O is the hydroxyl's, or at a vacancy the one within 4 Å whose level the vacancy changes most, up or down. It's compared with the O at the same site of the perfect film. A film's spectrum would be the mean over all its O. In, Ga and Zn count as bonded to O within 2.65, 2.35 and 2.5 Å, and to H within 2.45, 2.2 and 2.25, and H to O within 1.3. Sites with no such form, which can be most of them, give no value. Two sites that lead to one form count once, and a quantity is over those that have it in all its methods.", "film's_making": "The film is modelled by 8 cubic, periodic and stoichiometric cells of 162 atoms, with no surface and no hydrogen of their own. A learned potential cooled each from a melt, at 10 K/ps from 1,900 to 700 K, at no pressure. r²SCAN relaxed the cells to zero pressure, though a cube keeps a shear stress of about 1 GPa, and aged them: it put a vacancy (neutral, and +2) or a proton at each O, or a hydride beside each metal atom, relaxed, undid that and relaxed again, and kept any form that was over 0.04 eV lower with no O–O or metal–metal bond. A wider search can still find lower ones. A sputtered or ALD film isn't made so, and its structure may differ.", "known_errors": "At three sites in r²SCAN with a whole hole, a 3×3×3 mesh in place of the four k-points changed the cross-section by 1% on average, and moved the edge and peaks by at most 0.1 eV, though a faint peak can come or go. No larger cell was tried, and no second code has repeated a spectrum.", "lab_check": "Six measured peaks of crystalline β-Ga₂O₃, In₂O₃ and Mg(OH)₂ were compared with our nearest ones. On the scale that we had fixed beforehand, from the highest peaks of ZnO and MgO, r²SCAN's with a whole hole were 1.0 eV off on average, or 30% of the peaks' spacing, which misses our bar of 15%. That matched different peaks of MgO, so after seeing the spectra we set the scale here on ZnO alone. On it the miss is 0.5 eV (15%) with a whole hole in either functional, which is no fresh test. Half a hole does as well on the oxides, but gives no separate first peak in the hydroxide. The heights weren't checked, and we found no measured spectrum of a film like these or of a defect.", "summary_of": "O K edges", "density_g/cm³": 5.17, "cells": 8, "the change from the perfect film in the edge of the most changed O within 4 Å at charge +2, in eV": {"values": 36, "how_many_of_those_are_of_a_form_that": {"leaves a lasting rearrangement of the film": 19, "lies over another that a wider search found at its site": 8}, "mean": {"r²SCAN, whole hole": 0.01, "r²SCAN, half a hole": -0.03, "LAK, whole hole": -0.04}, "standard_deviation": {"r²SCAN, whole hole": 0.51, "r²SCAN, half a hole": 0.47, "LAK, whole hole": 0.52}, "least": {"r²SCAN, whole hole": -0.98, "r²SCAN, half a hole": -0.99, "LAK, whole hole": -1.04}, "most": {"r²SCAN, whole hole": 1.18, "r²SCAN, half a hole": 1.16, "LAK, whole hole": 1.13}, "mean_by_the_atom's_neighbours,_or_for_a_hydroxyl's_H_by_its_O's": {"Ga2Zn (12 values)": {"r²SCAN, whole hole": -0.03, "r²SCAN, half a hole": -0.08, "LAK, whole hole": -0.09}, "Ga2Zn2 (3 values)": {"r²SCAN, whole hole": 0.32, "r²SCAN, half a hole": 0.26, "LAK, whole hole": 0.26}, "Ga3 (5 values)": {"r²SCAN, whole hole": 0.16, "r²SCAN, half a hole": 0.08, "LAK, whole hole": 0.13}, "Ga3Zn (5 values)": {"r²SCAN, whole hole": 0.27, "r²SCAN, half a hole": 0.22, "LAK, whole hole": 0.23}, "GaZn2 (7 values)": {"r²SCAN, whole hole": -0.54, "r²SCAN, half a hole": -0.5, "LAK, whole hole": -0.61}}}, "the change from the perfect film in the edge of the most changed O within 4 Å at charge 0, in eV": {"values": 32, "how_many_of_those_are_of_a_form_that": {"leaves a lasting rearrangement of the film": 3}, "mean": {"r²SCAN, whole hole": -0.29, "r²SCAN, half a hole": -0.39, "LAK, whole hole": -0.3}, "standard_deviation": {"r²SCAN, whole hole": 0.36, "r²SCAN, half a hole": 0.42, "LAK, whole hole": 0.35}, "least": {"r²SCAN, whole hole": -0.78, "r²SCAN, half a hole": -0.98, "LAK, whole hole": -0.78}, "most": {"r²SCAN, whole hole": 0.85, "r²SCAN, half a hole": 0.96, "LAK, whole hole": 0.86}, "mean_by_the_atom's_neighbours,_or_for_a_hydroxyl's_H_by_its_O's": {"Ga2Zn (10 values)": {"r²SCAN, whole hole": -0.47, "r²SCAN, half a hole": -0.59, "LAK, whole hole": -0.47}, "Ga2Zn2 (6 values)": {"r²SCAN, whole hole": -0.15, "r²SCAN, half a hole": -0.21, "LAK, whole hole": -0.16}, "Ga3 (4 values)": {"r²SCAN, whole hole": -0.49, "r²SCAN, half a hole": -0.66, "LAK, whole hole": -0.51}, "GaZn2 (6 values)": {"r²SCAN, whole hole": -0.36, "r²SCAN, half a hole": -0.51, "LAK, whole hole": -0.34}, "GaZn3 (5 values)": {"r²SCAN, whole hole": 0.17, "r²SCAN, half a hole": 0.18, "LAK, whole hole": 0.16}}}, "the change from the perfect film in the mean energy of the most changed O within 4 Å at charge +2, in eV": {"values": 36, "how_many_of_those_are_of_a_form_that": {"leaves a lasting rearrangement of the film": 19, "lies over another that a wider search found at its site": 8}, "mean": {"r²SCAN, whole hole": -0.04, "r²SCAN, half a hole": -0.05, "LAK, whole hole": -0.05}, "standard_deviation": {"r²SCAN, whole hole": 0.26, "r²SCAN, half a hole": 0.28, "LAK, whole hole": 0.26}, "least": {"r²SCAN, whole hole": -0.54, "r²SCAN, half a hole": -0.59, "LAK, whole hole": -0.56}, "most": {"r²SCAN, whole hole": 0.59, "r²SCAN, half a hole": 0.62, "LAK, whole hole": 0.59}, "mean_by_the_atom's_neighbours,_or_for_a_hydroxyl's_H_by_its_O's": {"Ga2Zn (12 values)": {"r²SCAN, whole hole": 0.04, "r²SCAN, half a hole": 0.01, "LAK, whole hole": 0.02}, "Ga2Zn2 (3 values)": {"r²SCAN, whole hole": -0.16, "r²SCAN, half a hole": -0.18, "LAK, whole hole": -0.17}, "Ga3 (5 values)": {"r²SCAN, whole hole": -0.2, "r²SCAN, half a hole": -0.2, "LAK, whole hole": -0.22}, "Ga3Zn (5 values)": {"r²SCAN, whole hole": -0.13, "r²SCAN, half a hole": -0.13, "LAK, whole hole": -0.13}, "GaZn2 (7 values)": {"r²SCAN, whole hole": 0.04, "r²SCAN, half a hole": 0.01, "LAK, whole hole": 0.01}}}, "the change from the perfect film in the mean energy of the most changed O within 4 Å at charge 0, in eV": {"values": 32, "how_many_of_those_are_of_a_form_that": {"leaves a lasting rearrangement of the film": 3}, "mean": {"r²SCAN, whole hole": 0.04, "r²SCAN, half a hole": -0.04, "LAK, whole hole": 0.04}, "standard_deviation": {"r²SCAN, whole hole": 0.2, "r²SCAN, half a hole": 0.23, "LAK, whole hole": 0.2}, "least": {"r²SCAN, whole hole": -0.48, "r²SCAN, half a hole": -0.62, "LAK, whole hole": -0.46}, "most": {"r²SCAN, whole hole": 0.56, "r²SCAN, half a hole": 0.56, "LAK, whole hole": 0.55}, "mean_by_the_atom's_neighbours,_or_for_a_hydroxyl's_H_by_its_O's": {"Ga2Zn (10 values)": {"r²SCAN, whole hole": 0.03, "r²SCAN, half a hole": -0.09, "LAK, whole hole": 0.03}, "Ga2Zn2 (6 values)": {"r²SCAN, whole hole": 0.07, "r²SCAN, half a hole": 0.0, "LAK, whole hole": 0.08}, "Ga3 (4 values)": {"r²SCAN, whole hole": 0.0, "r²SCAN, half a hole": -0.09, "LAK, whole hole": 0.0}, "GaZn2 (6 values)": {"r²SCAN, whole hole": 0.1, "r²SCAN, half a hole": 0.01, "LAK, whole hole": 0.1}, "GaZn3 (5 values)": {"r²SCAN, whole hole": -0.05, "r²SCAN, half a hole": -0.03, "LAK, whole hole": -0.05}}}, "the edge of the most changed O within 4 Å at charge +2, in eV": {"values": 36, "how_many_of_those_are_of_a_form_that": {"leaves a lasting rearrangement of the film": 19, "lies over another that a wider search found at its site": 8}, "mean": {"r²SCAN, whole hole": 532.46, "r²SCAN, half a hole": 532.46, "LAK, whole hole": 532.33}, "standard_deviation": {"r²SCAN, whole hole": 0.47, "r²SCAN, half a hole": 0.47, "LAK, whole hole": 0.49}, "least": {"r²SCAN, whole hole": 531.5, "r²SCAN, half a hole": 531.59, "LAK, whole hole": 531.25}, "most": {"r²SCAN, whole hole": 533.29, "r²SCAN, half a hole": 533.3, "LAK, whole hole": 533.2}, "mean_by_the_atom's_neighbours,_or_for_a_hydroxyl's_H_by_its_O's": {"Ga2Zn (12 values)": {"r²SCAN, whole hole": 532.4, "r²SCAN, half a hole": 532.42, "LAK, whole hole": 532.28}, "Ga2Zn2 (3 values)": {"r²SCAN, whole hole": 532.65, "r²SCAN, half a hole": 532.6, "LAK, whole hole": 532.51}, "Ga3 (5 values)": {"r²SCAN, whole hole": 532.62, "r²SCAN, half a hole": 532.6, "LAK, whole hole": 532.52}, "Ga3Zn (5 values)": {"r²SCAN, whole hole": 533.23, "r²SCAN, half a hole": 533.23, "LAK, whole hole": 533.14}, "GaZn2 (7 values)": {"r²SCAN, whole hole": 531.92, "r²SCAN, half a hole": 531.99, "LAK, whole hole": 531.76}}}, "the edge of the most changed O within 4 Å at charge 0, in eV": {"values": 32, "how_many_of_those_are_of_a_form_that": {"leaves a lasting rearrangement of the film": 3}, "mean": {"r²SCAN, whole hole": 532.26, "r²SCAN, half a hole": 532.16, "LAK, whole hole": 532.17}, "standard_deviation": {"r²SCAN, whole hole": 0.39, "r²SCAN, half a hole": 0.43, "LAK, whole hole": 0.41}, "least": {"r²SCAN, whole hole": 531.3, "r²SCAN, half a hole": 531.06, "LAK, whole hole": 531.15}, "most": {"r²SCAN, whole hole": 532.96, "r²SCAN, half a hole": 532.85, "LAK, whole hole": 532.89}, "mean_by_the_atom's_neighbours,_or_for_a_hydroxyl's_H_by_its_O's": {"Ga2Zn (10 values)": {"r²SCAN, whole hole": 532.28, "r²SCAN, half a hole": 532.2, "LAK, whole hole": 532.21}, "Ga2Zn2 (6 values)": {"r²SCAN, whole hole": 532.5, "r²SCAN, half a hole": 532.41, "LAK, whole hole": 532.41}, "Ga3 (4 values)": {"r²SCAN, whole hole": 532.73, "r²SCAN, half a hole": 532.64, "LAK, whole hole": 532.67}, "GaZn2 (6 values)": {"r²SCAN, whole hole": 531.87, "r²SCAN, half a hole": 531.74, "LAK, whole hole": 531.78}, "GaZn3 (5 values)": {"r²SCAN, whole hole": 532.2, "r²SCAN, half a hole": 532.14, "LAK, whole hole": 532.1}}}, "the mean energy of the most changed O within 4 Å at charge +2, in eV": {"values": 36, "how_many_of_those_are_of_a_form_that": {"leaves a lasting rearrangement of the film": 19, "lies over another that a wider search found at its site": 8}, "mean": {"r²SCAN, whole hole": 538.65, "r²SCAN, half a hole": 539.02, "LAK, whole hole": 538.59}, "standard_deviation": {"r²SCAN, whole hole": 0.17, "r²SCAN, half a hole": 0.2, "LAK, whole hole": 0.17}, "least": {"r²SCAN, whole hole": 538.28, "r²SCAN, half a hole": 538.7, "LAK, whole hole": 538.24}, "most": {"r²SCAN, whole hole": 539.01, "r²SCAN, half a hole": 539.46, "LAK, whole hole": 538.98}, "mean_by_the_atom's_neighbours,_or_for_a_hydroxyl's_H_by_its_O's": {"Ga2Zn (12 values)": {"r²SCAN, whole hole": 538.69, "r²SCAN, half a hole": 539.07, "LAK, whole hole": 538.63}, "Ga2Zn2 (3 values)": {"r²SCAN, whole hole": 538.53, "r²SCAN, half a hole": 538.86, "LAK, whole hole": 538.48}, "Ga3 (5 values)": {"r²SCAN, whole hole": 538.53, "r²SCAN, half a hole": 538.96, "LAK, whole hole": 538.49}, "Ga3Zn (5 values)": {"r²SCAN, whole hole": 538.7, "r²SCAN, half a hole": 539.16, "LAK, whole hole": 538.68}, "GaZn2 (7 values)": {"r²SCAN, whole hole": 538.68, "r²SCAN, half a hole": 539.02, "LAK, whole hole": 538.59}}}, "the mean energy of the most changed O within 4 Å at charge 0, in eV": {"values": 32, "how_many_of_those_are_of_a_form_that": {"leaves a lasting rearrangement of the film": 3}, "mean": {"r²SCAN, whole hole": 538.72, "r²SCAN, half a hole": 539.03, "LAK, whole hole": 538.67}, "standard_deviation": {"r²SCAN, whole hole": 0.19, "r²SCAN, half a hole": 0.22, "LAK, whole hole": 0.19}, "least": {"r²SCAN, whole hole": 538.35, "r²SCAN, half a hole": 538.54, "LAK, whole hole": 538.31}, "most": {"r²SCAN, half a hole": 539.46}, "mean_by_the_atom's_neighbours,_or_for_a_hydroxyl's_H_by_its_O's": {"Ga2Zn (10 values)": {"r²SCAN, whole hole": 538.66, "r²SCAN, half a hole": 538.99, "LAK, whole hole": 538.62}, "Ga2Zn2 (6 values)": {"r²SCAN, whole hole": 538.84, "r²SCAN, half a hole": 539.16, "LAK, whole hole": 538.82}, "Ga3 (4 values)": {"r²SCAN, whole hole": 538.79, "r²SCAN, half a hole": 539.2, "LAK, whole hole": 538.76}, "GaZn2 (6 values)": {"r²SCAN, whole hole": 538.72, "r²SCAN, half a hole": 538.98, "LAK, whole hole": 538.65}, "GaZn3 (5 values)": {"r²SCAN, whole hole": 538.61, "r²SCAN, half a hole": 538.92, "LAK, whole hole": 538.57}}}}